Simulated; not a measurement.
{"formula": "Sr2ZnSnSe5", "space_group": "Cmc2_1", "property": "refractive index and optical absorption", "method": {"name": "r²SCAN+rVV10 by independent particles, moved to HSE06's gap, without excitons, local fields, phonons or spin–orbit coupling", "program": "dft", "known_error": "In our tests on 54 crystals with direct gaps over 1.2 eV, it missed the refractive index measured below the gap by 3% on average, while Abbe numbers were about a quarter too high, and absorption near the edge was often only half the measured."}, "caution": "Some of these results are doubtful; see the notes after them.", "values": {"refractive_index_at_long_wavelengths": 2.82, "electronic_permittivity": 7.94, "refractive_index_at_589_nm": 3.04, "refractive_index_at_589_nm_by_polarisation": {"along a": 3.18, "along b": 2.98, "along c": 2.97}, "birefringence_at_long_wavelengths": 0.172, "birefringence_at_589_nm": 0.204, "abbe_number": null, "onset_of_direct_absorption_at_1_per_μm_eV": 0.7, "onset_above_band_gap_eV": 0.06, "onset_of_direct_absorption_at_10_per_μm_eV": 2.13, "direct_absorption_at_589_nm_per_μm": 9.5, "efficiency_of_an_ideal_solar_cell_0.5_μm_thick_by_direct_absorption_percent": 18.3}, "structure": {"cell": {"a": 4.078, "b": 18.066, "c": 12.714}, "sites": [["Sr", "4a", 0, 0.1036, 0], ["Sr", "4a", 0, 0.125, 0.3714], ["Zn", "4a", 0, 0.4392, 0.2437], ["Sn", "4a", 0, 0.2156, 0.6572], ["Se", "4a", 0, 0.0648, 0.6367], ["Se", "4a", 0, 0.2767, 1.0108], ["Se", "4a", 0, 0.3005, 0.3049], ["Se", "4a", 0, 0.3604, 0.6804], ["Se", "4a", 0, 0.4977, 0.9066]], "relaxed_in": "r²SCAN+rVV10", "starting_structure": "a calculated one from the Alexandria database"}, "ground_state": {"method": "r²SCAN+rVV10", "program": "dft", "energy_above_hull_meV_per_atom": 37, "magnetic_order": "none"}, "notes_on_the_results": {"notes": ["Every transition is moved up by 0.38 eV, which makes the least direct gap 0.64 eV, as in HSE06. That is also its band gap.", "The transition across r²SCAN+rVV10's least direct gap, at Γ, is weak: its Kane energy 2|p|²/m is 0.76 eV, as a mean over polarisations (0.00 along a, 0.00 along b and 2.3 along c). The first transition at that point whose mean Kane energy is 1 eV or more lies 2.62 eV higher.", "Some polarisation reaches 1 per μm at 0.65 eV, and each has done so by 1.15 eV. But they don't all reach it at once until 1.39 eV. By axis, it is first reached at 0.96 eV along a, 1.15 eV along b and 0.65 eV along c.", "Up to 8 eV, the mean ε₂, smoothed by 0.1 eV, has peaks of 4.2 at 2.4 eV and 12 at 5.1 eV.", "Light of 589 nm lies above the direct gap, so the index there is the real part of a complex one, which we haven't tested and which can change fast with the wavelength. The mean index doesn't rise from 656 nm to 486, where it is 3.04 and 2.75, so it has no Abbe number.", "Sunlight (AM1.5G) offers 61.1 mA/cm² above the band gap of 0.64 eV, of which a film 500 nm thick on a mirror, with no reflection at its front, absorbs 54.2. With only the radiative loss of a perfect absorber with that gap, a film's efficiency would be 18.3%. That is as uncertain as the absorption near the edge.", "The shift exceeds the gap that it corrects, so the strength of the absorption near the edge is uncertain.", "Spin–orbit coupling, which is left out, narrows the least direct gap by 0.06 eV, and may move the onsets by as much.", "The onsets share the error of HSE06's gap. In our tests on 27 semiconductors to which it gave under 1 eV, HSE06 missed the measured gap by 0.2 eV on average.", "The remaining notes are on the crystal's structure and ground state.", "In r²SCAN+rVV10, a gap as narrow as this crystal's is often half the real one, or less."]}, "run_times": {"this_property": ["HSE06 single point with band energies, 2 runs (18 atoms, 60 k-points): 65 s (bands at 5 k-points) and 72 s (bands at 3 k-points) on 32 vCPUs (AMD EPYC).", "r²SCAN+rVV10 single point with independent-particle optics (18 atoms, 80 k-points, 231 bands, k·p interpolation between the k-points): 69 s on 16 vCPUs (AMD EPYC).", "r²SCAN+rVV10 single point with independent-particle optics (18 atoms, 80 k-points, 1 k-point for the optics, 43 empty bands): 47 s on 16 vCPUs (AMD EPYC).", "Together these used 1.7 vCPU-hours."]}}